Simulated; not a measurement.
{"formula": "Mg2RhPd", "space_group": "Fm-3m", "property": "orbital make-up of the electronic states", "method": {"name": "r²SCAN, with Löwdin's projections of the states", "program": "our DFT code", "known_error": "In our tests on 61 crystals, our DFT code and VASP agreed within 0.05 eV on a centre and 1 point on a share nine times in ten, but another choice of orbitals often changes a share by 10 to 60% of itself, and typically moves a centre by 0.1 eV, or by 0.3 for an early metal's d and 0.7 for a metal's p."}, "notes": ["Our DFT code projects the states on free atoms' orbitals, made orthogonal by Löwdin's method, and our own script averages over energy, so counts and shares are approximate.", "A shell's centre is the mean energy of the middle 80% of its filled states, over all its element's atoms, and its marks are the means around their 10% and 90% points. Its count includes its share of the bonds, so a formally empty shell has one too.", "Energies are from the Fermi level, and states are counted down to −12 eV. A shell may have gaps between its marks, so its centre is a mean and needn't be a level. Weight in a distant band can pull a mark far out, and the centre too.", "Densities of states are of both spins, and are converged to about 5%, except beside narrow peaks and in dips. Those at the Fermi level are averaged over about 0.1 eV, so beside a steep edge they take in its tail."], "caution": "Some of these results are doubtful; see the notes after them.", "structure": {"cell": {"a": 6.226}, "sites": [["Mg", "8c", 0.25, 0.25, 0.25], ["Rh", "4a", 0, 0, 0], ["Pd", "4b", 0.5, 0.5, 0.5]], "relaxed_in": "r²SCAN", "starting_structure": "a calculated one from the Open Quantum Materials Database"}, "values": {"filled_shells": {"Rh 4d": {"electrons_per_atom": 9.0, "centre_eV": -1.7, "lower_mark_eV": -3.5, "upper_mark_eV": -0.8}, "Pd 4d": {"electrons_per_atom": 9.6, "centre_eV": -3.02, "lower_mark_eV": -4.1, "upper_mark_eV": -1.4}}, "states_at_the_fermi_level_per_eV_per_atom": 0.25, "mean_states_per_eV_per_atom_in_ranges_from_the_fermi_level": {"−1.5 to 0 eV": 1.09, "−0.3 to 0 eV": 0.39, "0 to 0.3 eV": 0.2, "0 to 1.5 eV": 0.26}, "shares_at_the_fermi_level_percent": {"Rh 4d": 36, "Pd 4d": 10, "the rest": 54}, "states_at_the_fermi_level_per_eV_per_atom_of_its_element": {"Rh 4d": 0.36, "Pd 4d": 0.1}}, "ground_state": {"method": "r²SCAN", "program": "our DFT code", "energy_above_hull_meV_per_atom": 0, "magnetic_order": "none"}, "notes_on_the_results": {"notes": ["Within 1.5 eV of the Fermi level the density of states, per eV and atom and averaged over about 0.1 eV, is highest (2.53) at −1.30 eV. It stays above half of that from −1.78 to −0.98 eV, which reaches beyond those 1.5 eV. Within 1.5 eV of the Fermi level it is lowest (0.15) at +0.55 eV.", "The rest of the states lies in shells that aren't named, such as most elements' outer s, or in no orbital, as between the atoms. At the Fermi level it is so large that the named shells are a poor description. Most metals' empty p shells aren't projected on, so their neighbours' counts and shares take in part of that weight."]}, "run_times": {"this_property": ["Our DFT code, r²SCAN single point with density of states (4 atoms, 10×10×10 k-mesh, 18×18×18 k-mesh for the density of states): 13 s on 4 vCPUs (Intel Xeon)."]}}